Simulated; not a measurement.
{"formula": "RhPtIn2", "space_group": "P4/mmm", "property": "orbital make-up of the electronic states", "method": {"name": "r²SCAN, with Löwdin's projections of the states", "program": "our DFT code", "known_error": "In our tests on 61 crystals, our DFT code and VASP agreed within 0.05 eV on a centre and 1 point on a share nine times in ten, but another choice of orbitals often changes a share by 10 to 60% of itself, and typically moves a centre by 0.1 eV, or by 0.3 for an early metal's d and 0.7 for a metal's p."}, "notes": ["Our DFT code projects the states on free atoms' orbitals, made orthogonal by Löwdin's method, and our own script averages over energy, so counts and shares are approximate.", "A shell's centre is the mean energy of the middle 80% of its filled states, over all its element's atoms, and its marks are the means around their 10% and 90% points. Its count includes its share of the bonds, so a formally empty shell has one too.", "Energies are from the Fermi level, and states are counted down to −12 eV, or −17 for In 5s and In 5p. A shell may have gaps between its marks, so its centre is a mean and needn't be a level. Weight in a distant band can pull a mark far out, and the centre too.", "Densities of states are of both spins, and are converged to about 5%, except beside narrow peaks and in dips. Those at the Fermi level are averaged over about 0.1 eV, so beside a steep edge they take in its tail.", "The rest of the states lies in shells that aren't named, such as most elements' outer s, or in no orbital, as between the atoms. Most metals' empty p shells aren't projected on, so their neighbours' counts and shares take in part of that weight.", "These states are calculated without spin–orbit coupling, which would split In 5p and Pt 5d."], "caution": "The crystal's structure or ground state is in some doubt; see the notes after the results.", "values": {"filled_shells": {"Rh 4d": {"electrons_per_atom": 8.5, "centre_eV": -2.54, "lower_mark_eV": -4.7, "upper_mark_eV": -1.2}, "Pt 5d": {"electrons_per_atom": 9.1, "centre_eV": -3.79, "lower_mark_eV": -5.6, "upper_mark_eV": -2.1}, "In 5s": {"electrons_per_atom": 1.0, "centre_eV": -7.28, "lower_mark_eV": -9.9, "upper_mark_eV": -3.5}, "In 5p": {"electrons_per_atom": 2.1, "centre_eV": -4.63, "lower_mark_eV": -8.5, "upper_mark_eV": -1.3}}, "states_at_the_fermi_level_per_eV_per_atom": 0.34, "mean_states_per_eV_per_atom_in_ranges_from_the_fermi_level": {"−1.5 to 0 eV": 0.35, "−0.3 to 0 eV": 0.31, "0 to 0.3 eV": 0.55, "0 to 1.5 eV": 0.39}, "shares_at_the_fermi_level_percent": {"Rh 4d": 40, "In 5p": 32, "Pt 5d": 17, "In 5s": 5, "the rest": 7}, "states_at_the_fermi_level_per_eV_per_atom_of_its_element": {"Rh 4d": 0.54, "Pt 5d": 0.23, "In 5s": 0.032, "In 5p": 0.21}}, "structure": {"cell": {"a": 4.304, "c": 3.677}, "sites": [["Rh", "1a", 0, 0, 0], ["Pt", "1c", 0.5, 0.5, 0], ["In", "2e", 0, 0.5, 0.5]], "relaxed_in": "r²SCAN", "starting_structure": "a calculated one from the Alexandria database"}, "ground_state": {"method": "r²SCAN", "program": "our DFT code", "energy_above_hull_meV_per_atom": 75, "magnetic_order": "none"}, "notes_on_the_results": {"notes": ["Within 1.5 eV of the Fermi level the density of states, per eV and atom and averaged over about 0.1 eV, is highest (0.64) at +0.20 eV. It stays above half of that from −0.08 to +0.93 eV. Within 1.5 eV of the Fermi level it is lowest (0.25) at +1.30 eV.", "The remaining notes are on the crystal's structure and ground state.", "The crystal's relaxation moved far from the starting structure.", "The crystal's relaxation began in space group Cmmm with 4 atoms in the primitive cell, and ended within 0.03 Å of the higher symmetry of space group P4/mmm."]}, "run_times": {"this_property": ["Our DFT code, r²SCAN single point with density of states (4 atoms, 640 k-points, 4,050-point k-mesh for the density of states): 51 s on 4 vCPUs (Intel Xeon)."]}}